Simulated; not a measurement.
{"formula": "Cs2KMgF6", "space_group": "Fm-3m", "property": "Bader charges", "method": {"name": "r²SCAN, with Bader's analysis of the density", "program": "our DFT code", "known_error": "In our tests on over 100 crystals, our DFT code's and VASP's mean charges of an element differed by 0.01 e in the median, and by about 0.3 e at most, in perchlorates, where our DFT code's match a calculation with all the electrons."}, "notes": ["A Bader charge is not an oxidation state: in a salt it's usually smaller, and in an alloy it also counts how the atoms share the space.", "Our own script averages the atoms' charges, and gives any maximum of the density on a bond between two like atoms of a non-metal or metalloid to those atoms.", "The remaining notes are on the crystal's structure and ground state.", "By the formula's charges, its anions' p bands have holes, which r²SCAN tends to spread too far. A real crystal would probably trap those, on single anions or between two, and so have a wider gap.", "r²SCAN can choose the wrong magnetic order, or give one to a crystal that really has none."], "caution": "The crystal's structure or ground state is in some doubt; see the notes after the results.", "structure": {"cell": {"a": 9.078}, "sites": [["Cs", "8c", 0.25, 0.25, 0.25], ["K", "4a", 0, 0, 0], ["Mg", "4b", 0.5, 0.5, 0.5], ["F", "24e", 0.2825, 0, 0]], "relaxed_in": "r²SCAN", "starting_structure": "a calculated one from the Alexandria database"}, "values": {"mean_charges_e": {"Cs": 0.92, "K": 0.88, "Mg": 1.79, "F": -0.75}, "mean_basin_volumes_Å3": {"Cs": 34.1, "K": 17.8, "Mg": 4.4, "F": 16.1}}, "ground_state": {"method": "r²SCAN", "program": "our DFT code", "energy_above_hull_meV_per_atom": 50, "magnetic_order": "antiferromagnetic", "kind_of_order_is_decided_in_this_method": false}, "notes_on_the_results": {"notes": ["The remaining notes are on the crystal's structure and ground state.", "The magnetic order is undecided, since the lowest states are too close to rank with confidence."]}, "run_times": {"this_property": ["Our DFT code, r²SCAN single point with Bader charges (20 atoms, 256 k-points, spin-polarised): 26 s on 16 vCPUs (Intel Xeon)."]}}